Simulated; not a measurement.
{"formula": "Cu2Sc2Ge4O13", "space_group": "P2_1/m", "property": "band gap", "method": {"name": "HSE06, without phonons or spin–orbit coupling", "program": "dft", "known_error": "In our tests on nine magnetic oxides of copper, HSE06's gap was always wider than the measured one, by 1.4 eV on average."}, "notes": ["Excitations within a partly filled d shell can absorb light far below this gap.", "Coordinates of k are in the reciprocal axes of the conventional cell.", "The remaining notes are on the crystal's structure and ground state.", "r²SCAN can choose the wrong magnetic order, or give one to a crystal that really has none."], "values": {"band_gap_eV": 4.44, "gap_type": "direct", "valence_top_at": "Γ", "conduction_bottom_at": "Γ", "least_direct_gap_eV": 4.44, "sizes_of_the_largest_moments_within_atomic_spheres_μB": {"Cu": 0.76}}, "structure": {"cell": {"a": 4.909, "b": 8.733, "c": 12.343, "beta": 95.83}, "sites": [["Cu", "4f", 0.0473, 0.0028, 0.1233], ["Sc", "4f", 0.0472, 0.5607, 0.3723], ["Ge", "2e", 0.3997, 0.25, 0.4856], ["Ge", "2e", 0.5048, 0.25, 0.7682], ["Ge", "2e", 0.6052, 0.25, 0.0071], ["Ge", "2e", 0.6698, 0.25, 0.2473], ["O", "2e", 0.209, 0.25, 0.6773], ["O", "2e", 0.3595, 0.25, 0.894], ["O", "2e", 0.44, 0.25, 0.1269], ["O", "2e", 0.4513, 0.25, 0.3475], ["O", "2e", 0.7111, 0.25, 0.5671], ["O", "4f", 0.1271, 0.585, 0.7495], ["O", "4f", 0.1944, 0.5848, 0.9958], ["O", "4f", 0.21, 0.0821, 0.4959], ["O", "4f", 0.2894, 0.5871, 0.2403]], "relaxed_in": "r²SCAN", "starting_structure": "a measured one from the Crystallography Open Database"}, "ground_state": {"method": "r²SCAN", "program": "dft", "energy_above_hull_meV_per_atom": 16, "band_gap_eV": 1.98, "magnetic_order": "antiferromagnetic"}, "notes_on_the_results": {"notes": ["The conduction bands are as low at the zone-boundary point k = (0.5, 0, −0.5), to within 0.01 eV."]}, "run_times": {"this_property": ["HSE06 single point with band energies (42 atoms, 20 k-points, bands at 6 k-points, spin-polarised): 2.1 min on 32 vCPUs (AMD EPYC)."]}}